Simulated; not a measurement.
{"formula": "Ca2TiO(PO4)2", "space_group": "Cc", "property": "spin–orbit splittings at the band edges", "method": {"name": "r²SCAN with spin–orbit coupling", "program": "dft", "known_error": "In our tests on 11 semiconductors with no atom heavier than tellurium, r²SCAN's split-off energies were typically 5% under the measured ones (in Carrier and Wei, arXiv:cond-mat/0403409), while its gaps are usually too narrow, and its spin splittings have had only one test against measurement (Sakano et al., arXiv:1205.3005)."}, "notes": ["The bands, and so the gap, were made self-consistent with spin–orbit coupling, with no atom moved.", "Coordinates of k are in the reciprocal axes of the conventional cell.", "The remaining notes are on the crystal's structure and ground state.", "In a wide-gap oxide of Ti, V, Nb, Ta, Mo or W, the gap in r²SCAN is typically 0 to 15% below the measured edge of absorption, by our tests."], "values": {"r²SCAN_gap_without_the_coupling_eV": 3.35, "r²SCAN_gap_with_the_coupling_eV": 3.35, "valence_top_at": "zone-boundary point k = (0, 1, 0)", "conduction_bottom_at": "zone-boundary point k = (0, 1, 0)", "valence_spin_splitting_meV": 0, "valence_spin_splitting_coefficient_α_eV_Å": "under 0.05", "conduction_spin_splitting_meV": 0, "conduction_spin_splitting_coefficient_α_eV_Å": "under 0.05"}, "structure": {"cell": {"a": 7.155, "b": 15.482, "c": 6.659, "beta": 120.02}, "sites": [["Ca", "4a", 0, 0.0428, 0], ["Ca", "4a", 0.0045, 0.3781, 0.5068], ["Ti", "4a", 0.2376, 0.2467, 0.2414], ["P", "4a", 0.004, 0.1608, 0.5078], ["P", "4a", 0.0038, 0.4265, 0.0073], ["O", "4a", 0.005, 0.2013, 0.0105], ["O", "4a", 0.1168, 0.1038, 0.7236], ["O", "4a", 0.1174, 0.3658, 0.2241], ["O", "4a", 0.1664, 0.2223, 0.4882], ["O", "4a", 0.1753, 0.482, 0.0012], ["O", "4a", 0.3336, 0.0185, 0.5166], ["O", "4a", 0.3441, 0.2762, 0.0259], ["O", "4a", 0.3896, 0.3963, 0.7925], ["O", "4a", 0.3923, 0.1333, 0.2895]], "relaxed_in": "r²SCAN", "starting_structure": "a guess, made by putting other elements into another crystal's structure, and relaxing or resizing it with learned potentials"}, "ground_state": {"method": "r²SCAN", "program": "dft", "energy_above_hull_meV_per_atom": 10, "magnetic_order": "none"}, "notes_on_the_results": {"notes": ["Without the coupling, neither edge is a threefold level that lies clear of the other bands, so no split-off energy is given.", "Spins at the valence edge: the band's two branches lie within 1 meV of each other. Near the zone-boundary point k = (0, 1, 0) they have no splitting that is linear in k, or one with a coefficient under 0.05 eV Å.", "Spins at the conduction edge: the band's two branches lie within 1 meV of each other. Near the zone-boundary point k = (0, 1, 0) they have no splitting that is linear in k, or one with a coefficient under 0.05 eV Å."]}, "run_times": {"this_property": ["r²SCAN+SOC single point with band energies (28 atoms, 32 k-points, with a search for the band edges over many further k-points): 90 s on 16 vCPUs (AMD EPYC)."]}}